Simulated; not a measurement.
{"formula": "Rb2BiScTe4", "space_group": "P2/m", "property": "orbital make-up of the electronic states", "method": {"name": "r²SCAN+rVV10, with Löwdin's projections of the states", "program": "our DFT code", "known_error": "In our tests on 61 crystals, our DFT code and VASP agreed within 0.05 eV on a centre and 1 point on a share nine times in ten, but another choice of orbitals often changes a share by 10 to 60% of itself, and typically moves a centre by 0.1 eV, or by 0.3 for an early metal's d and 0.7 for a metal's p."}, "notes": ["Our DFT code projects the states on free atoms' orbitals, made orthogonal by Löwdin's method, and our own script averages over energy, so counts and shares are approximate.", "A shell's centre is the mean energy of the middle 80% of its filled states, over all its element's atoms, and its marks are the means around their 10% and 90% points. Its count includes its share of the bonds, so a formally empty shell has one too.", "Energies are from the valence-band top, and states are counted down to −17 eV. A shell may have gaps between its marks, so its centre is a mean and needn't be a level. Weight in a distant band can pull a mark far out, and the centre too.", "The shares of the highest filled and the lowest empty state are means over any states that are degenerate with them. Those within 0.3 eV can differ, since a flatter band nearby can outweigh that state.", "The rest of the states lies in shells that aren't named, such as most elements' outer s, or in no orbital, as between the atoms. Most metals' empty p shells aren't projected on, so their neighbours' counts and shares take in part of that weight.", "The d shell of Sc is wide enough to take in part of the neighbours' states, so its weight in the filled states can be too high.", "These states are calculated without spin–orbit coupling, which would split Bi 6p, Rb 4p and Te 5p.", "The remaining notes are on the crystal's structure and ground state.", "Without spin–orbit coupling, the gap in r²SCAN+rVV10 of a compound of Pb, Bi or Po can be far wider than the real one, as it is in PbTe and Bi₂Te₃.", "With spin–orbit coupling a gap in r²SCAN+rVV10 is usually too narrow, so it needn't be nearer the real one than the gap without."], "structure": {"cell": {"a": 7.75, "b": 4.424, "c": 8.776, "beta": 106.65}, "sites": [["Rb", "1a", 0, 0, 0], ["Rb", "1e", 0.5, 0.5, 0], ["Bi", "1f", 0, 0.5, 0.5], ["Sc", "1g", 0.5, 0, 0.5], ["Te", "2m", 0.2492, 0, 0.7001], ["Te", "2n", 0.2825, 0.5, 0.3065]], "relaxed_in": "r²SCAN+rVV10", "starting_structure": "a calculated one from the Alexandria database"}, "values": {"filled_shells": {"Rb 4p": {"electrons_per_atom": 6.0, "centre_eV": -11.18, "lower_mark_eV": -11.4, "upper_mark_eV": -10.8}, "Bi 6s": {"electrons_per_atom": 2.0, "centre_eV": -10.27, "lower_mark_eV": -12.2, "upper_mark_eV": -3.9}, "Bi 6p": {"electrons_per_atom": 2.5, "centre_eV": null, "lower_mark_eV": null, "upper_mark_eV": -1.6}, "Sc 3d": {"electrons_per_atom": 1.6, "centre_eV": -1.58, "lower_mark_eV": null, "upper_mark_eV": -0.7}, "Te 5s": {"electrons_per_atom": 1.8, "centre_eV": -10.04, "lower_mark_eV": -11.4, "upper_mark_eV": -8.5}, "Te 5p": {"electrons_per_atom": 4.8, "centre_eV": -1.55, "lower_mark_eV": -3.2, "upper_mark_eV": -0.4}}, "shares_within_0.3_eV_of_the_valence_band_top_percent": {"Te 5p": 86, "Bi 6s": 6, "Sc 3d": 3, "Bi 6p": 1, "the rest": 3}, "shares_within_0.3_eV_of_the_conduction_band_bottom_percent": {"Sc 3d": 74, "Bi 6p": 12, "Te 5p": 4, "Te 5s": 1, "the rest": 8}, "shares_of_the_highest_filled_state_percent": {"Te 5p": 86, "Bi 6s": 10, "the rest": 3}, "shares_of_the_lowest_empty_state_percent": {"Sc 3d": 83, "Te 5p": 1, "the rest": 16}}, "ground_state": {"method": "r²SCAN+rVV10", "program": "our DFT code", "energy_above_hull_meV_per_atom": 7, "magnetic_order": "none"}, "notes_on_the_results": {"notes": ["Part of Bi 6p lies far down, among the s bands, which pull its lower mark down to −8.8 eV, and can pull its centre too, which comes out at −3.33 eV, so neither is given as a value.", "Part of Sc 3d lies far down, among the s bands, which pull its lower mark down to −6.0 eV, so that isn't given as a value.", "The highest energy at which Rb 4p holds most of the states is −10.94 eV, and the next band begins 0.35 eV above that."]}, "run_times": {"this_property": ["Our DFT code, r²SCAN+rVV10 single point with density of states (8 atoms, 72 k-points, 728-point k-mesh for the density of states): 38 s on 16 vCPUs (Intel Xeon)."]}}